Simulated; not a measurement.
{"formula": "In2RuI8", "space_group": "C2/m", "property": "relaxed structure and formation energy", "method": {"name": "r²SCAN+rVV10", "program": "our DFT code", "known_error": "On crystals of molecules or chains in our tests, it missed measured formation enthalpies by 0.07 eV per atom and volumes by 3% on average. Its competing phases and elements may have used any of our builds. Put on one zero, their energies agreed within 0.13 meV per atom in nine of ten, but about one magnetic run in fifty ended in another state."}, "notes": ["A learned potential took the relaxation's first steps, and DFT finished it. No distortion of lower symmetry was looked for, except any that an order of spins or orbitals brings, so the crystal may be unstable against one.", "The values with spin–orbit coupling rest on a further run, with no atom moved. All the others leave it out. In our tests on six compounds, our DFT code and VASP differed by 0.01 eV per atom on average in the coupling's effect on the formation energy.", "The hull is built from a list of measured and predicted phases of these elements, in the same method. Most of those were relaxed by a learned potential and then loosely by DFT, which in a few left the potential's cell as it was.", "In our tests the cohesive energies of 22 transition metals missed by 0.4 eV per atom on average, and a compound carries its elements' errors in proportion.", "A label such as I1 counts that element's sites, in the structure's order.", "The formation energy is relative to fcc In, hcp Ru and solid I₂.", "Our list of phases has no other structure of this formula, so none was compared.", "The gap of a halide in r²SCAN+rVV10 is typically 25 to 35% too narrow, by our tests."], "caution": "Some of these results are doubtful; see the notes after them.", "values": {"formation_energy_eV_per_atom": -0.434, "energy_above_hull_meV_per_atom": 48, "cohesive_energy_eV_per_atom": 2.58, "band_gap_eV": 1.14, "gap_is_direct": false, "least_direct_gap_eV": 1.23, "density_g_per_cm3": 5.21, "volume_Å3_per_atom": 38.96, "magnetic_order": "none", "formation_energy_with_spin_orbit_eV_per_atom": -0.422, "band_gap_with_spin_orbit_eV": 1.14, "least_direct_gap_with_spin_orbit_eV": 1.23, "dimensions_of_bonding": 1, "is_polar": false, "nearest_neighbours_Å": {"Ru–I": 2.7, "In–I": 2.71}, "neighbours": {"In": "4 I (1 at 2.71, 1 at 2.76 and 2 at 2.81 Å) [InI₄, with angles of 86, 104, 110 and 123°]", "Ru": "6 I (4 at 2.70 and 2 at 2.71 Å) [RuI₆ octahedron]", "I1": "1 Ru at 2.71 Å and 1 In at 2.76 Å (Ru–I–In 114°)", "I2": "1 In at 2.71 Å", "I3": "1 Ru at 2.70 Å and 1 In at 2.81 Å (Ru–I–In 91°)"}, "shortest_distances_of_other_pairs_Å": {"In–Ru": 3.93}, "lowest_mixture_of_other_formulas": [{"formula": "InI3", "space_group": "C2/m", "share_of_atoms": 0.727, "formation_energy_eV_per_atom": -0.614, "structure_is_by_analogy": true}, {"formula": "RuI3", "space_group": "R-3", "share_of_atoms": 0.242, "formation_energy_eV_per_atom": -0.144, "structure_is_from": "Alexandria"}, {"formula": "Ru", "share_of_atoms": 0.03}], "energy_above_that_mixture_meV_per_atom": 48}, "structure": {"cell": {"a": 14.9, "b": 8.087, "c": 7.114, "beta": 90.18}, "sites": [["In", "4i", 0.1561, 0, 0.5561], ["Ru", "2a", 0, 0, 0], ["I", "4i", 0.1631, 0, 0.1681], ["I", "4i", 0.3311, 0, 0.6616], ["I", "8j", 0.0616, 0.2367, 0.7652]], "relaxed_in": "r²SCAN+rVV10", "before_relaxation": {"source": "a calculated one from the Alexandria database", "space_group": "C2/m", "cell": {"a": 13.504, "b": 10.983, "c": 7.224, "beta": 100.05}, "sites": [["In", "4i", 0.1854, 0, 0.628], ["Ru", "2a", 0, 0, 0], ["I", "4i", 0.1799, 0, 0.2358], ["I", "4i", 0.3866, 0, 0.7629], ["I", "8j", 0.0737, 0.1748, 0.7945]]}}, "notes_on_the_results": {"notes": ["The crystal's relaxation moved far from the starting structure.", "Through its 4 I, In shares an edge with 1 Ru, and a corner with 1 Ru. Through its 6 I, Ru shares edges with 2 In, and corners with 2 In.", "The strongest bonds, judged by their lengths, form chains, and the shortest contact between those is I–I at 4.04 Å.", "No moments survive from a start with parallel spins.", "The band gap is indirect, from the zone-boundary point k = (1, 0, 0) to a point near k = (0.11, 0, −0.29). The least direct gap lies at a point near k = (0.11, 0, −0.21). Here k is in the reciprocal axes of the conventional cell."]}, "run_times": {"relaxation_and_ground_state": ["The learned potential PET-MAD, first guess at the structure, which DFT may not use (11 atoms): 13 s on 4 vCPUs (AMD EPYC).", "Our DFT code, r²SCAN+rVV10 single point, 2 runs (11 atoms): 13 s (18 k-points) and 38 s (24 k-points, spin-polarised) on 4 vCPUs (Intel Xeon).", "Our DFT code, r²SCAN+rVV10 relaxation, 3 runs (11 atoms): from 5 s (30 k-points, 2 steps) to 14 s (90 k-points, 2 steps) on 16 vCPUs (AMD EPYC), summing to 32 s.", "Our DFT code, r²SCAN+rVV10 single point with band energies, 2 runs (11 atoms, 30 k-points): 6 s (bands at 34 k-points) and 18 s (bands at 67 k-points) on 16 vCPUs.", "Our DFT code, r²SCAN+rVV10 single point with band energies (11 atoms, 30 k-points, bands at 15 k-points): 12 s on 4 vCPUs (AMD EPYC).", "Our DFT code, r²SCAN+rVV10+SOC single point with band energies (11 atoms, 18 k-points, bands at 12 k-points): 11 s on 16 vCPUs (AMD EPYC).", "Together these used 23 vCPU-minutes."]}}